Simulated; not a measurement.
{"formula": "MoO3", "space_group": "P6_3/m", "property": "doping limits", "method": {"name": "r²SCAN supercells of the charged native defects, at one k-point, corrected for their size, and set against HSE06's band edges", "program": "VASP 6.6.1, with our DFT code for the band edges and the permittivity, and pydefect 0.10.1 for the correction", "known_error": "Where two crystals' limits differed by 0.75 eV or more, the one with the lower value had reached the higher measured carrier density in 26 of 26 p-type pairs, mostly against three oxides, and 36 of 47 n-type ones, and in wide gaps the limits can be too hopeful by 0.7 eV or more."}, "notes": ["The limits are from vacancies of Mo and O; interstitial Mo and O; the antisites O on Mo and Mo on O. Net charges are in brackets, with any spin. With its electrons paired, each is taken at its usual charges, or, if it has none, at growing charges of both signs, up to one that is too great for it, and beyond 4 only as far as its ions' full charges lead. Unpaired electrons are tried where one of those states has a level for them. A listed state needn't be the defect's stable one anywhere in the gap, and at a high charge may include carriers that the host traps beside it. The supercell has 72 atoms, and its images lie 10.7 Å apart. There, at one mean-value k-point, away from Γ, VASP relaxed 73 defect structures with PBEsol, and then, with r²SCAN, each defect's best at each charge that it held. A relaxation stops, often at its first step in the second functional, once it is predicted to gain under 4 meV more in the first or 8 meV in the second, and that gain is counted. One that runs out of steps may have up to 50 meV left. The size correction (after Kumagai and Oba) uses a static permittivity of 7.7 to 15.1 by axis.", "A limit is the Fermi level at which the first of these native defects costs nothing, and says nothing of whether a dopant dissolves or is shallow.", "The remaining notes are on the crystal's structure and ground state.", "In a wide-gap oxide of Ti, V, Nb, Ta, Mo or W, the gap in r²SCAN is typically 0 to 15% below the measured edge of absorption, by our tests."], "caution": "Some of these results are doubtful; see the notes after them.", "structure": {"cell": {"a": 10.745, "c": 3.692}, "sites": [["Mo", "6h", 0.1086, 0.461, 0.25], ["O", "6h", 0.0141, 0.2818, 0.25], ["O", "6h", 0.2153, 0.7155, 0.25], ["O", "6h", 0.5013, 0.422, 0.25]], "relaxed_in": "r²SCAN", "starting_structure": "a calculated one from the Open Quantum Materials Database"}, "values": {"host_band_gap_eV": 4.32, "p_type_limit_above_valence_band_eV": 1.31, "n_type_limit_below_conduction_band_eV": null, "growth_for_these_limits": "the only one that competing phases leave"}, "ground_state": {"method": "r²SCAN", "program": "our DFT code", "energy_above_hull_meV_per_atom": 45, "magnetic_order": "none"}, "notes_on_the_results": {"notes": ["Aligned by the mean electrostatic potential, HSE06's valence-band top lies 0.74 eV below r²SCAN's, and its conduction-band bottom 0.42 eV above r²SCAN's, whose gap is 3.16 eV with the supercell's settings. HSE06 can make a gap this wide too narrow, and both limits too hopeful. In our tests the limits were up to 0.7 eV too hopeful in main-group oxides and nitrides, and the gaps fell shortest in salts, while those of titanates and a tantalate were about right. The chemical potentials are bounded by the crystal's competing phases, calculated in our DFT code with r²SCAN at 0 K, and by O₂ at 1000 K and 1 bar, with free energies from CODATA and the NIST-JANAF tables. Any lower form of its own formula is ignored. These energies put the crystal 11 meV per atom above its competing phases of other formulas, which is within the functional's error, so it is taken as level with them, which narrows the chemical potentials' range or fixes them.", "p-type limit: 1.31 eV, counted from the valence-band top into the gap. With the Fermi level there, the O vacancy (2+) costs nothing. This is with chemical potentials, counted from the elements at 0 K, of −8.14 eV for Mo and 0.00 eV for O, in equilibrium with solid Mo₉O₂₆ from the Materials Project. By these energies the crystal can't form from O₂ at 1000 K and 1 bar (−1.10 eV for O).", "In that growth, with the Fermi level at the valence-band top, the formation energies, in the order in which the donors would pin it, are −2.61 eV for the O vacancy (2+), −4.43 eV for interstitial Mo (6+), −3.13 eV for interstitial Mo (5+, spin 1/2), −0.34 eV for the O vacancy (+, spin 1/2), −2.35 eV for Mo on O (7+, spin 1/2), −0.72 eV for O on Mo (3+, spin 1/2), −1.85 eV for Mo on O (8+), −0.95 eV for Mo on O (6+), 0.33 eV for Mo on O (5+, spin 1/2), 1.71 eV for Mo on O (4+, spin 1), 0.95 eV for O on Mo (2+), 3.46 eV for Mo on O (3+, spin 1/2), 1.40 eV for O on Mo (+, spin 3/2), 5.61 eV for Mo on O (2+, spin 2) and 8.48 eV for Mo on O (+, spin 3/2). Where a defect costs more at a greater charge, by these energies it never takes that charge with the Fermi level in the gap. For a lower form of Mo on O (6+) and a lower form of Mo on O (8+) there is only a rough estimate from PBEsol, by which each would pin the Fermi level later. Around the O vacancy (2+), its nearest Mo (at first 1.67 Å away) moves about 0.6 Å outwards.", "n-type limit: not settled, since a calculation gave no energy for interstitial O (2−), which might pin first. The structures that did settle put it at 0.79 eV or more, counted from the conduction-band bottom into the gap. With the Fermi level at that value, O on Mo (4−, spin 1) costs nothing. This is in the same growth.", "In that growth, with the Fermi level at the conduction-band bottom, the formation energies, in the order in which the acceptors would pin it, are −3.17 eV for O on Mo (4−, spin 1), −4.02 eV for the Mo vacancy (6−), −2.85 eV for O on Mo (5−, spin 3/2), −2.74 eV for the Mo vacancy (5−, spin 1/2), −1.49 eV for O on Mo (3−, spin 1/2), −0.49 eV for O on Mo (2−), 2.45 eV for O on Mo (−, spin 1/2), 12.91 eV for Mo on O (2−) and 12.16 eV for Mo on O (−, spin 1/2). Where a defect costs more at a greater charge, by these energies it never takes that charge with the Fermi level in the gap. O on Mo (4−, spin 1) has 1 O at 1.23 Å, where Mo had 4 O at 1.67 to 1.96 Å (of which 3 O are now 2.86 to 3.12 Å away), and lies 1.8 Å off the site, and one O atom has moved 1.4 Å away from the defect's site.", "O on Mo (4+) is left out, since it doesn't hold that charge here, and takes electrons from the valence band or from distant atoms. O on Mo (6−), O on Mo (8−), O on Mo (7−), Mo on O (4−) and Mo on O (3−) are left out, since each doesn't hold that charge here, and gives electrons to the conduction band or to distant atoms. Whether a defect holds a charge was tested only in PBEsol or r²SCAN, so a state that is left out might be held with the Fermi level between r²SCAN's band edge and HSE06's. A hole or an electron in a wide orbital that is made of a band's own states is taken to move with that band's edge from r²SCAN to HSE06. The formation energies above include that change, which is 0.42 eV for O on Mo (5−, spin 3/2) and 0.84 eV for Mo on O (2−).", "The remaining notes are on the crystal's structure and ground state.", "The crystal lies 45 meV per atom above another structure of this formula, one from the Materials Project in space group P2_1/c.", "Another structure of this formula, a measured one (COD 9014987) in space group Pnma, lies 17 meV per atom below the crystal."]}, "run_times": {"this_property": ["Our DFT code, r²SCAN single point (24 atoms, 54 k-points): 16 s on 4 vCPUs (Intel Xeon).", "Our DFT code, HSE06 single point with band energies, 2 runs (24 atoms, 20 k-points): 56 s (bands at 1 k-point) and 1.8 min (bands at 2 k-points) on 16 vCPUs (Intel Xeon).", "Our DFT code, r²SCAN single point with band energies (24 atoms, 72 k-points, bands at 4 k-points): 12 s on 4 vCPUs (Intel Xeon).", "Our DFT code, r²SCAN DFPT Γ-point phonons, permittivity and Born charges with their ground state (24 atoms, 54 k-points, further k-points of its own for the field's response): 58 s on 16 vCPUs (AMD EPYC).", "pydefect, finite-size charge corrections, 105 runs: 2 to 4 s each on 4 vCPUs, summing to 3.9 min.", "Its runs, timed or not, include those on the perfect crystal, and any on an element, but not those behind its hull of competing phases."]}}